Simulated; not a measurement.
{"formula": "GaSb2Te2Cl4", "space_group": "P-1", "property": "electric field gradients and quadrupole couplings", "method": {"name": "r²SCAN+rVV10", "program": "dft", "known_error": "In our tests on 74 crystals, 83 quadrupole couplings of various elements lay typically 10% from the measured ones, and within 25% four times in five, though small ones can be far off."}, "notes": ["The gradients are for atoms at rest. Vzz is the tensor's principal value of largest size. A coupling is the size of eQVzz/h, for the isotope's tabulated quadrupole moment Q (Stone, IAEA, INDC(NDS)-0833, 2021). A site's number counts its element's sites in the structure's order.", "Spin–orbit coupling is left out, which can move the gradients at and beside Sb and Te. In our tests it moved some heavy elements' by next to nothing, and Bi's in Bi₂Se₃ by over half.", "The remaining notes are on the crystal's structure and ground state.", "With spin–orbit coupling a gap in r²SCAN+rVV10 is usually too narrow, so it needn't be nearer the real one than the gap without."], "caution": "Some of these results are doubtful; see the notes after them.", "structure": {"cell": {"a": 9.58, "b": 13.497, "c": 17.912, "alpha": 71.33, "beta": 86.86, "gamma": 87.26}, "sites": [["Ga", "2i", -0.0077, 0.2566, 0.1887], ["Ga", "2i", 0.0187, 0.7537, 0.1416], ["Ga", "2i", 0.4651, 0.4711, 0.6739], ["Ga", "2i", 0.4878, -0.0006, 0.6617], ["Sb", "2i", 0.0333, 0.2042, 0.6258], ["Sb", "2i", 0.1148, 0.7201, 0.587], ["Sb", "2i", 0.1839, 0.9429, 0.5412], ["Sb", "2i", 0.1974, 0.4874, 0.4682], ["Sb", "2i", 0.2958, 0.2709, -0.0138], ["Sb", "2i", 0.3327, 0.8063, 0.9255], ["Sb", "2i", 0.4297, 1.0213, 0.8937], ["Sb", "2i", 0.4135, 0.4806, 0.1082], ["Te", "2i", 0.0495, 0.4507, 0.6173], ["Te", "2i", 0.0703, 1.0014, 0.3886], ["Te", "2i", 0.1587, 0.248, 0.4722], ["Te", "2i", 0.2302, 0.7216, 0.4361], ["Te", "2i", 0.3113, 0.5218, 0.9556], ["Te", "2i", 0.3045, 0.0351, 0.0392], ["Te", "2i", 0.401, 0.2427, 0.1368], ["Te", "2i", 0.4293, 0.7269, 0.0813], ["Cl", "2i", 0.0339, 0.3692, 0.0715], ["Cl", "2i", 0.0465, 0.8536, 0.0183], ["Cl", "2i", 0.0397, 0.1012, 0.1805], ["Cl", "2i", 0.0564, 0.5923, 0.146], ["Cl", "2i", 0.1264, 0.2986, 0.2688], ["Cl", "2i", 0.1566, 0.8037, 0.2149], ["Cl", "2i", 0.1962, 0.2185, 0.8195], ["Cl", "2i", 0.2229, 0.7338, 0.767], ["Cl", "2i", 0.277, 0.0107, 0.7141], ["Cl", "2i", 0.3166, 0.5512, 0.2912], ["Cl", "2i", 0.3307, 0.4725, 0.7753], ["Cl", "2i", 0.3664, 0.9599, 0.2635], ["Cl", "2i", 0.4086, 0.3487, 0.6268], ["Cl", "2i", 0.4545, 0.6239, 0.5824], ["Cl", "2i", 0.4686, 0.158, 0.3421], ["Cl", "2i", 0.4979, 0.8888, 0.4567]], "relaxed_in": "r²SCAN+rVV10", "starting_structure": "a calculated one from the Materials Project"}, "values": {"sites": {"Ga1": {"Vzz_1e21_V_per_m2": 1.88, "asymmetry": 0.53, "isotope": "69Ga", "quadrupole_coupling_size_MHz": 7.78, "highest_NQR_line_MHz": 4.07}, "Ga2": {"Vzz_1e21_V_per_m2": -2.11, "asymmetry": 0.4, "isotope": "69Ga", "quadrupole_coupling_size_MHz": 8.71, "highest_NQR_line_MHz": 4.47}, "Ga3": {"Vzz_1e21_V_per_m2": 1.27, "asymmetry": 0.32, "isotope": "69Ga", "quadrupole_coupling_size_MHz": 5.25, "highest_NQR_line_MHz": 2.67}, "Ga4": {"Vzz_1e21_V_per_m2": 1.7, "asymmetry": 0.84, "isotope": "69Ga", "quadrupole_coupling_size_MHz": 7.05, "highest_NQR_line_MHz": 3.92}, "Sb1": {"Vzz_1e21_V_per_m2": -16.7, "asymmetry": 0.44, "isotope": "121Sb", "quadrupole_coupling_size_MHz": 219, "highest_NQR_line_MHz": 63.3}, "Sb2": {"Vzz_1e21_V_per_m2": -26.2, "asymmetry": 0.57, "isotope": "121Sb", "quadrupole_coupling_size_MHz": 344, "highest_NQR_line_MHz": 97.8}, "Sb3": {"Vzz_1e21_V_per_m2": -33.1, "asymmetry": 0.36, "isotope": "121Sb", "quadrupole_coupling_size_MHz": 435, "highest_NQR_line_MHz": 127}, "Sb4": {"Vzz_1e21_V_per_m2": -14.3, "asymmetry": 0.24, "isotope": "121Sb", "quadrupole_coupling_size_MHz": 188, "highest_NQR_line_MHz": 55.8}, "Sb5": {"Vzz_1e21_V_per_m2": -14.5, "asymmetry": 0.07, "isotope": "121Sb", "quadrupole_coupling_size_MHz": 191, "highest_NQR_line_MHz": 57.2}, "Sb6": {"Vzz_1e21_V_per_m2": -27.7, "asymmetry": 0.46, "isotope": "121Sb", "quadrupole_coupling_size_MHz": 364, "highest_NQR_line_MHz": 105}, "Sb7": {"Vzz_1e21_V_per_m2": -30.2, "asymmetry": 0.39, "isotope": "121Sb", "quadrupole_coupling_size_MHz": 397, "highest_NQR_line_MHz": 116}, "Sb8": {"Vzz_1e21_V_per_m2": -16.4, "asymmetry": 0.61, "isotope": "121Sb", "quadrupole_coupling_size_MHz": 215, "highest_NQR_line_MHz": 60.6}, "Te1": {"Vzz_1e21_V_per_m2": -35.7, "asymmetry": 0.4}, "Te2": {"Vzz_1e21_V_per_m2": -28.0, "asymmetry": 0.32}, "Te3": {"Vzz_1e21_V_per_m2": -31.1, "asymmetry": 0.42}, "Te4": {"Vzz_1e21_V_per_m2": -25.9, "asymmetry": 0.53}, "Te5": {"Vzz_1e21_V_per_m2": -42.6, "asymmetry": 0.4}, "Te6": {"Vzz_1e21_V_per_m2": -24.2, "asymmetry": 0.32}, "Te7": {"Vzz_1e21_V_per_m2": -30.2, "asymmetry": 0.23}, "Te8": {"Vzz_1e21_V_per_m2": -32.5, "asymmetry": 0.36}, "Cl1": {"Vzz_1e21_V_per_m2": 15.7, "asymmetry": 0.29, "Vzz_axis": "towards a neighbouring Ga", "isotope": "35Cl", "quadrupole_coupling_size_MHz": 31.1, "highest_NQR_line_MHz": 15.8}, "Cl2": {"Vzz_1e21_V_per_m2": 15.2, "asymmetry": 0.34, "Vzz_axis": "towards a neighbouring Ga", "isotope": "35Cl", "quadrupole_coupling_size_MHz": 30.0, "highest_NQR_line_MHz": 15.3}, "Cl3": {"Vzz_1e21_V_per_m2": 17.6, "asymmetry": 0.05, "Vzz_axis": "towards a neighbouring Ga", "isotope": "35Cl", "quadrupole_coupling_size_MHz": 34.7, "highest_NQR_line_MHz": 17.4}, "Cl4": {"Vzz_1e21_V_per_m2": 17.9, "asymmetry": 0.13, "Vzz_axis": "towards a neighbouring Ga", "isotope": "35Cl", "quadrupole_coupling_size_MHz": 35.3, "highest_NQR_line_MHz": 17.7}, "Cl5": {"Vzz_1e21_V_per_m2": 15.8, "asymmetry": 0.34, "Vzz_axis": "towards a neighbouring Ga", "isotope": "35Cl", "quadrupole_coupling_size_MHz": 31.2, "highest_NQR_line_MHz": 15.9}, "Cl6": {"Vzz_1e21_V_per_m2": 16.4, "asymmetry": 0.31, "Vzz_axis": "towards a neighbouring Ga", "isotope": "35Cl", "quadrupole_coupling_size_MHz": 32.3, "highest_NQR_line_MHz": 16.4}, "Cl7": {"Vzz_1e21_V_per_m2": 15.7, "asymmetry": 0.2, "Vzz_axis": "towards a neighbouring Ga", "isotope": "35Cl", "quadrupole_coupling_size_MHz": 31.0, "highest_NQR_line_MHz": 15.6}, "Cl8": {"Vzz_1e21_V_per_m2": 16.4, "asymmetry": 0.31, "Vzz_axis": "towards a neighbouring Ga", "isotope": "35Cl", "quadrupole_coupling_size_MHz": 32.4, "highest_NQR_line_MHz": 16.4}, "Cl9": {"Vzz_1e21_V_per_m2": 15.0, "asymmetry": 0.3, "Vzz_axis": "towards a neighbouring Ga", "isotope": "35Cl", "quadrupole_coupling_size_MHz": 29.7, "highest_NQR_line_MHz": 15.1}, "Cl10": {"Vzz_1e21_V_per_m2": 14.9, "asymmetry": 0.45, "Vzz_axis": "towards a neighbouring Ga", "isotope": "35Cl", "quadrupole_coupling_size_MHz": 29.5, "highest_NQR_line_MHz": 15.3}, "Cl11": {"Vzz_1e21_V_per_m2": 17.1, "asymmetry": 0.21, "Vzz_axis": "towards a neighbouring Ga", "isotope": "35Cl", "quadrupole_coupling_size_MHz": 33.8, "highest_NQR_line_MHz": 17.0}, "Cl12": {"Vzz_1e21_V_per_m2": 15.4, "asymmetry": 0.37, "Vzz_axis": "towards a neighbouring Ga", "isotope": "35Cl", "quadrupole_coupling_size_MHz": 30.4, "highest_NQR_line_MHz": 15.5}, "Cl13": {"Vzz_1e21_V_per_m2": 17.0, "asymmetry": 0.18, "Vzz_axis": "towards a neighbouring Ga", "isotope": "35Cl", "quadrupole_coupling_size_MHz": 33.5, "highest_NQR_line_MHz": 16.9}, "Cl14": {"Vzz_1e21_V_per_m2": 15.9, "asymmetry": 0.2, "Vzz_axis": "towards a neighbouring Ga", "isotope": "35Cl", "quadrupole_coupling_size_MHz": 31.4, "highest_NQR_line_MHz": 15.8}, "Cl15": {"Vzz_1e21_V_per_m2": 17.7, "asymmetry": 0.02, "Vzz_axis": "towards a neighbouring Ga", "isotope": "35Cl", "quadrupole_coupling_size_MHz": 34.9, "highest_NQR_line_MHz": 17.5}, "Cl16": {"Vzz_1e21_V_per_m2": 16.3, "asymmetry": 0.31, "Vzz_axis": "towards a neighbouring Ga", "isotope": "35Cl", "quadrupole_coupling_size_MHz": 32.2, "highest_NQR_line_MHz": 16.3}}}, "ground_state": {"method": "r²SCAN+rVV10", "program": "dft", "energy_above_hull_meV_per_atom": 0, "magnetic_order": "none"}, "notes_on_the_results": {"notes": ["By Löwdin's projections, Cl15's p orbital along the axis of Vzz holds 1.62 electrons, and the two across it 1.91 each on average; Cl3's p orbital along the axis of Vzz holds 1.63 electrons, and the two across it 1.91 each on average; Cl4's p orbital along the axis of Vzz holds 1.62 electrons, and the two across it 1.91 each on average. These counts move charge from anions to cations, so they compare only between sites with like neighbours, and to about 0.03 electron. In our tests such counts followed large changes of a gradient, but not always those of about 10%.", "Where the asymmetry is near 1, Vzz's sign and axis say little.", "The remaining notes are on the crystal's structure and ground state.", "The crystal's relaxation moved far from the starting structure.", "The ground state's band edges weren't searched for again with spin–orbit coupling, so its gap with that may be too wide.", "At its size, the gap in r²SCAN+rVV10 is typically 20 to 40% too narrow, by our tests, and can be under half the real one."]}, "run_times": {"this_property": ["r²SCAN+rVV10 single point with electric field gradients (72 atoms, 24 k-points): 1.8 min on 16 vCPUs (AMD EPYC).", "r²SCAN+rVV10 single point (72 atoms, 24 k-points): 3.0 min on 16 vCPUs (AMD EPYC).", "Together these used 76 vCPU-minutes."]}}